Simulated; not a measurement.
{"formula": "Bi4Cu3V2O14", "space_group": "P-1", "property": "electronic permittivity and Born charges", "method": {"name": "HSE06 perturbation theory, with the ions held, on the structure from r²SCAN, in its magnetic order", "program": "dft", "known_error": "In our tests of HSE06 on 15 magnetic insulators, beside four in which it gave no value or didn't finish, the electronic permittivity was typically 6% from the measured one, and no crystal's mean error was much over 10%, except in two compounds of Eu, whose values were 20 and 51% too high."}, "notes": ["The indices and the reflectance, at normal incidence, hold well below the gap and above the vibrations, and the polarisability is by Clausius and Mossotti's relation. A single permittivity is a mean over directions, and the single index and the reflectance follow from the mean electronic permittivity. The principal indices are listed lowest first, and the birefringence is their spread.", "Tensors have x along a and y in the plane of a and b, and a Born tensor is that of the atom at its site's listed position, with a row for each direction of the field. An element's sites are numbered in the structure's order.", "The structure's stability wasn't tested in HSE06.", "The values leave out spin–orbit coupling.", "The remaining notes are on the crystal's structure and ground state.", "r²SCAN can choose the wrong magnetic order, or give one to a crystal that really has none."], "caution": "Some of these results are doubtful; see the notes after them.", "structure": {"cell": {"a": 5.307, "b": 7.96, "c": 8.068, "alpha": 74.55, "beta": 89.72, "gamma": 70.67}, "sites": [["Bi", "2i", 0.1118, 0.7945, 0.6987], ["Bi", "2i", 0.4333, 0.1543, 0.639], ["Cu", "1a", 0, 0, 0], ["Cu", "2i", 0.3605, 0.2225, 0.0202], ["V", "2i", 0.255, 0.5722, 0.2487], ["O", "2i", 0.0082, 0.3431, 0.9035], ["O", "2i", 0.194, 0.6847, 0.4058], ["O", "2i", 0.2201, 0.0463, 0.1661], ["O", "2i", 0.2474, 0.9989, 0.5045], ["O", "2i", 0.2922, 0.9251, 0.8581], ["O", "2i", 0.3374, 0.3346, 0.3334], ["O", "2i", 0.4715, 0.3904, 0.8456]], "relaxed_in": "r²SCAN", "starting_structure": "a measured one from the Crystallography Open Database"}, "values": {"electronic_permittivity": 4.98, "refractive_index": 2.23, "principal_refractive_indices": [2.163, 2.236, 2.296], "birefringence": 0.133, "reflectance_below_the_gap": 0.145, "electronic_polarisability_Å3_per_formula_unit": 42.0, "electronic_permittivity_tensor": [[5.2, 0.05, 0.13], [0.05, 4.72, -0.09], [0.13, -0.09, 5.04]], "born_charges_e": [{"site": "Bi1", "mean": 4.48, "tensor": [[4.81, -0.31, 0.14], [-0.27, 4.11, 0.6], [-0.03, 0.57, 4.53]]}, {"site": "Bi2", "mean": 4.64, "tensor": [[4.74, 0.55, 0.2], [0.42, 4.26, -0.66], [0.3, 0.02, 4.93]]}, {"site": "Cu1", "mean": 1.96, "tensor": [[1.95, -0.17, 0.02], [0.03, 1.62, 0.64], [-0.09, 0.69, 2.29]]}, {"site": "Cu2", "mean": 2.18, "tensor": [[2.72, 0.07, -0.06], [0.02, 1.44, -0.39], [0.15, -0.82, 2.39]]}, {"site": "V", "mean": 4.18, "tensor": [[3.78, -0.01, 0.49], [0.07, 4.95, -0.24], [0.28, -0.52, 3.8]]}, {"site": "O1", "mean": -2.18, "tensor": [[-2.8, 0.62, -1.7], [0.51, -1.17, 0.58], [-1.4, 0.61, -2.58]]}, {"site": "O2", "mean": -2.22, "tensor": [[-1.56, -0.28, -0.1], [-0.18, -2.72, -1.77], [0.03, -1.43, -2.38]]}, {"site": "O3", "mean": -2.36, "tensor": [[-2.55, 0.83, -0.21], [0.55, -1.97, -0.03], [-0.25, 0.02, -2.56]]}, {"site": "O4", "mean": -2.75, "tensor": [[-2.94, -0.22, -0.15], [-0.11, -2.49, -0.06], [0.07, -0.14, -2.84]]}, {"site": "O5", "mean": -2.29, "tensor": [[-2.54, -0.67, 0.07], [-0.35, -1.87, -0.22], [-0.14, -0.27, -2.45]]}, {"site": "O6", "mean": -2.66, "tensor": [[-1.61, -0.15, 0.06], [-0.3, -4.0, 1.68], [0.14, 1.39, -2.37]]}, {"site": "O7", "mean": -2.01, "tensor": [[-3.04, -0.36, 1.25], [-0.37, -1.37, 0.18], [0.91, 0.22, -1.62]]}]}, "ground_state": {"method": "r²SCAN", "program": "dft", "energy_above_hull_meV_per_atom": 0, "magnetic_order": "antiferromagnetic"}, "notes_on_the_results": {"notes": ["Where the gap without exact exchange is narrow or closed, as it is here, HSE06's electronic permittivity can be far off. In our test on PbS, as HSE06 relaxed it, it was 24% too low.", "The remaining notes are on the crystal's structure and ground state.", "Without a U, the gap in r²SCAN of a compound with moments on an open d shell can be several times too narrow."]}, "run_times": {"this_property": ["HSE06 single point (46 atoms, 18 k-points, spin-polarised): 2.9 min on 16 vCPUs (AMD EPYC).", "HSE06 DFPT permittivity and Born charges with their ground state (46 atoms, 18 k-points, spin-polarised): 8.8 h on 32 vCPUs (AMD EPYC).", "Together these used 283 vCPU-hours."]}}